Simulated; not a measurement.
{"formula": "Mo2C", "space_group": "P-31m", "property": "electric field gradients and quadrupole couplings", "method": {"name": "r²SCAN", "program": "dft", "known_error": "In our tests on 74 crystals, 83 quadrupole couplings of various elements lay typically 10% from the measured ones, and within 25% four times in five, though small ones can be far off."}, "notes": ["The gradients are for atoms at rest. Vzz is the tensor's principal value of largest size. A coupling is the size of eQVzz/h, for the isotope's tabulated quadrupole moment Q (Stone, IAEA, INDC(NDS)-0833, 2021). A site's number counts its element's sites in the structure's order."], "caution": "Some of these results are doubtful; see the notes after them.", "values": {"sites": {"Mo": {"Vzz_1e21_V_per_m2": -6.6, "asymmetry": 0.49, "Vzz_axis": "towards a neighbouring C", "isotope": "95Mo", "quadrupole_coupling_size_MHz": 3.51, "highest_NQR_line_MHz": 1.01}, "C1": {"Vzz_1e21_V_per_m2": 0.21, "asymmetry": 0.0}, "C2": {"Vzz_1e21_V_per_m2": 0.13, "asymmetry": 0.0}}}, "structure": {"cell": {"a": 5.216, "c": 4.751}, "sites": [["Mo", "6k", 0.3334, 0, 0.2481], ["C", "1a", 0, 0, 0], ["C", "2d", "1/3", "2/3", 0.5]], "relaxed_in": "r²SCAN", "starting_structure": "a calculated one from the Open Quantum Materials Database"}, "ground_state": {"method": "r²SCAN", "program": "dft", "energy_above_hull_meV_per_atom": 19, "magnetic_order": "none"}, "notes_on_the_results": {"notes": ["By Löwdin's projections, Mo's d orbitals hold 5.11 electrons, and dxy + dx²−y² − (dxz + dyz)/2 − dz² is +0.13, with z along the axis of Vzz. These counts move charge from anions to cations, so they compare only between sites with like neighbours, and to about 0.03 electron. A positive imbalance makes Vzz more positive, but uneven p orbitals, which aren't counted, often outweigh it.", "At C1 and C2, a coarser mesh of k-points may change the gradient by up to a quarter, or by 0.04 × 10²¹ V/m² where it is small.", "The remaining notes are on the crystal's structure and ground state.", "The crystal lies 19 meV per atom above another structure of this formula, one from the Materials Project in space group Pbcn."]}, "run_times": {"this_property": ["r²SCAN single point with electric field gradients, 2 runs (9 atoms): 4 s (2,016 k-points) and 13 s (4,116 k-points) on 16 vCPUs.", "r²SCAN single point (9 atoms, 1,100 k-points): 11 s on 4 vCPUs (AMD EPYC).", "Together these used 5.3 vCPU-minutes."]}}